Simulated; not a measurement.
{"formula": "TlAuSe", "space_group": "Imma", "property": "relaxed structure and formation energy", "method": {"name": "r²SCAN+rVV10", "program": "our DFT code"}, "notes": ["A learned potential took the relaxation's first steps, and DFT finished it. No distortion of lower symmetry was looked for, except any that an order of spins or orbitals brings, so the crystal may be unstable against one.", "The values with spin–orbit coupling rest on a further run, with no atom moved. All the others leave it out. In our tests on six compounds, our DFT code and VASP differed by 0.01 eV per atom on average in the coupling's effect on the formation energy.", "The hull is built from a list of measured and predicted phases of these elements, in the same method. Most of those were relaxed by a learned potential and then loosely by DFT, which in a few left the potential's cell as it was.", "In our tests the cohesive energies of 22 transition metals missed by 0.4 eV per atom on average, and a compound carries its elements' errors in proportion.", "Without spin–orbit coupling, which lowers free atoms of Tl, Pb, Bi and Po, the cohesive energy is too high.", "The states at the Fermi level are averaged over about 0.1 eV.", "The formation energy is relative to hcp Tl, fcc Au and trigonal Se."], "values": {"formation_energy_eV_per_atom": -0.273, "energy_above_hull_meV_per_atom": 17, "cohesive_energy_eV_per_atom": 3.23, "band_gap_eV": 0.0, "states_at_fermi_level_per_eV_per_atom": 0.03, "unenhanced_sommerfeld_coefficient_mJ_per_K2_per_mol_of_atoms": 0.07, "density_g_per_cm3": 9.74, "volume_Å3_per_atom": 27.29, "magnetic_order": "none", "formation_energy_with_spin_orbit_eV_per_atom": -0.227, "band_gap_with_spin_orbit_eV": 0.0, "states_at_fermi_level_with_spin_orbit_per_eV_per_atom": 0.04, "dimensions_of_bonding": 3, "is_polar": false, "nearest_neighbours_Å": {"Au–Se": 2.45, "Tl–Au": 3.11}, "neighbours": {"Tl": "4 Au at 3.11 Å and 2 Se at 3.28 Å", "Au": "2 Se at 2.45 Å (180° apart) and 4 Tl at 3.11 Å", "Se": "2 Au at 2.45 Å (83° apart) and 2 Tl at 3.28 Å"}, "shortest_distances_of_other_pairs_Å": {"Au–Au": 3.23}, "lowest_mixture_of_other_formulas": [{"formula": "Tl2Au4Se3", "space_group": "Pmmn", "share_of_atoms": 0.75, "formation_energy_eV_per_atom": -0.245, "structure_is_by_analogy": true}, {"formula": "Tl2Se", "space_group": "P3", "share_of_atoms": 0.25, "formation_energy_eV_per_atom": -0.424, "structure_is_by_analogy": true}], "energy_above_that_mixture_meV_per_atom": 17}, "structure": {"cell": {"a": 6.47, "b": 8.98, "c": 5.636}, "sites": [["Tl", "4a", 0, 0, 0], ["Au", "4c", 0.25, 0.25, 0.25], ["Se", "4e", 0, 0.25, 0.5761]], "relaxed_in": "r²SCAN+rVV10", "before_relaxation": {"source": "a calculated one from the Alexandria database", "space_group": "Imma", "cell": {"a": 6.954, "b": 9.386, "c": 5.49}, "sites": [["Tl", "4a", 0, 0, 0], ["Au", "4c", 0.25, 0.25, 0.25], ["Se", "4e", 0, 0.25, 0.5688]]}}, "notes_on_the_results": {"notes": ["Another structure of this formula, one from OQMD in space group Pmma, lies 3 meV per atom below the crystal, which counts as a tie, and has nearly the same volume.", "No lower state came from starting with parallel spins.", "It has no gap, as the valence and conduction bands overlap, by at least 0.35 eV.", "With spin–orbit coupling it has no gap, as the valence and conduction bands overlap by at least 0.32 eV. Without it there is none, as they overlap by at least 0.35 eV. The two overlaps come from different k-points, so a change in them needn't all be the coupling's."], "on_the_method": {"known_error": "On compounds with a large volume per atom in our tests, it missed measured formation enthalpies by 0.06 eV per atom and volumes by 1.7% on average. Its competing phases and elements may have used any of our builds. Put on one zero, their energies agreed within 0.13 meV per atom in nine of ten, but about one magnetic run in fifty ended in another state."}}, "run_times": {"relaxation_and_ground_state": ["The learned potential PET-MAD, first guess at the structure, which DFT may not use (6 atoms): 9 s on 4 vCPUs (AMD EPYC).", "Our DFT code, r²SCAN+rVV10 single point, 5 runs (6 atoms): from 10 s (192 k-points, light settings) to 25 s (576 k-points) on 4 vCPUs (Intel Xeon), summing to 77 s.", "Our DFT code, r²SCAN+rVV10 relaxation (6 atoms, 240 k-points, 6 steps): 7 s on 16 vCPUs (AMD EPYC).", "Our DFT code, r²SCAN+rVV10 single point with band energies, 2 runs (6 atoms, 288 k-points): 14 s (bands at 231 k-points) and 19 s (bands at 699 k-points) on 16 vCPUs (Intel Xeon).", "Our DFT code, r²SCAN+rVV10 single point with band energies (6 atoms, 288 k-points, bands at 12 k-points): 22 s on 4 vCPUs (Intel Xeon).", "Our DFT code, r²SCAN+rVV10 single point with density of states (6 atoms, 5×5×5 k-mesh, 10×10×10 k-mesh for the density of states): 5 s on 16 vCPUs (Intel Xeon).", "Our DFT code, r²SCAN+rVV10+SOC single point with density of states (6 atoms, 5×5×5 k-mesh, 10×10×10 k-mesh for the density of states): 28 s on 16 vCPUs (Intel Xeon).", "Our DFT code, r²SCAN+rVV10+SOC single point with band energies (6 atoms, 5×5×5 k-mesh, bands at 11 k-points): 12 s on 16 vCPUs (Intel Xeon).", "Together these used 30 vCPU-minutes."]}}